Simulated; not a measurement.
{"formula": "Na2LiVO4", "space_group": "Pmn2_1", "property": "band gap", "method": {"name": "HSE06, without phonons or spin–orbit coupling, but for the values that name the coupling", "program": "dft"}, "notes": ["HSE06's band edges were sought on its k-mesh, at points where the ground state's bands lie at or near their edges, and where its own levels pointed to a narrower gap. So a place that symmetry doesn't fix is usually taken from those bands, and is only rough.", "Coordinates of k are in the reciprocal axes of the conventional cell."], "caution": "The crystal's structure or ground state is in some doubt; see the notes after the results.", "values": {"band_gap_eV": 5.66, "gap_type": "indirect", "valence_top_at": "near k = (0, 0, 0.34)", "conduction_bottom_at": "zone-boundary point k = (0.5, 0, 0.5)", "least_direct_gap_eV": 5.73, "least_direct_gap_at": "near k = (0, 0, 0.34)", "band_gap_with_spin_orbit_eV": 5.66}, "structure": {"cell": {"a": 6.536, "b": 6.069, "c": 5.307}, "sites": [["Na", "4b", 0.2459, 0.1758, 0], ["Li", "2a", 0, 0.3501, 0.489], ["V", "2a", 0, 0.6611, 0.9856], ["O", "2a", 0, 0.4094, 0.1291], ["O", "2a", 0, 0.6255, 0.6675], ["O", "4b", 0.2191, 0.8052, 0.0646]], "relaxed_in": "r²SCAN", "starting_structure": "a calculated one from the Alexandria database"}, "ground_state": {"method": "r²SCAN", "program": "dft", "energy_above_hull_meV_per_atom": 21, "band_gap_eV": 4.39, "magnetic_order": "none"}, "notes_on_the_results": {"notes": ["Spin–orbit coupling doesn't change the gap in r²SCAN on this structure, and so is taken not to change HSE06's.", "The remaining notes are on the crystal's structure and ground state.", "Another structure of this formula, one from our own calculations in space group Pc, lies 21 meV per atom below the crystal."], "on_the_method": {"known_error": "In our tests on 35 oxides of early transition metals to which it gave over 4 eV, HSE06's gap was always wider than the measured one, mostly an edge of absorption, by 1.0 eV on average."}}, "run_times": {"this_property": ["HSE06 single point with band energies (16 atoms, 36 k-points, bands at 9 k-points): 35 s on 16 vCPUs (Intel Xeon).", "r²SCAN+SOC single point with band energies (16 atoms, 48 k-points, with a search for the band edges over many further k-points): 50 s on 16 vCPUs (Intel Xeon).", "Together these used 23 vCPU-minutes.", "Of these, the runs added for a study of the band edges with spin–orbit coupling (methods run: r²SCAN+SOC) used 13 vCPU-minutes.", "A calculation may also rest on runs that weren't added for it."]}}